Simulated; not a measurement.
{"formula": "Ni2Pd8Al", "space_group": "C2/m", "property": "electric field gradients and quadrupole couplings", "method": {"name": "r²SCAN", "program": "our DFT code", "known_error": "In our tests on 74 crystals, none a known magnet or with a U, 83 quadrupole couplings lay typically 10% from the measured ones, but small ones can be far off, and in four salts with nearly degenerate d orbitals Fe's Mössbauer splittings were mostly 1.6 to 3 times too large."}, "notes": ["The gradients are for atoms at rest. Vzz is the tensor's principal value of largest size. A coupling is the size of eQVzz/h, for the isotope's tabulated quadrupole moment Q (Stone, IAEA, INDC(NDS)-0833, 2021). A site's number counts its element's sites in the structure's order.", "The gradient at Ni is less sure than the known error says. In our repeats of gradients over 0.3 × 10²¹ V/m² that passed our other checks, our DFT code's and VASP's sizes differed by over a quarter at 17 of 48 sites of Ni and 12 of 44 of Ir, against 4% of all others.", "The gradients are those of the magnetic state, whose order, uneven filling of the orbitals or slight distortion can give a site a gradient or an asymmetry that the structure's symmetry forbids. Where it makes a site's atoms differ, the largest is given. An NQR line leaves out the hyperfine field of that order, which would split it.", "The remaining notes are on the crystal's structure and ground state.", "r²SCAN can give a metal moments that are too large, or that the real one lacks, and can choose the wrong order."], "caution": "Some of these results are doubtful; see the notes after them.", "values": {"sites": {"Ni": {"Vzz_1e21_V_per_m2": 2.58, "asymmetry": 0.86, "isotope": "61Ni", "quadrupole_coupling_size_MHz": 10.1, "highest_NQR_line_MHz": 5.64}, "Pd1": {"Vzz_1e21_V_per_m2": 1.19, "asymmetry": 0.35, "isotope": "105Pd", "quadrupole_coupling_size_MHz": 19.0, "highest_NQR_line_MHz": 5.56}, "Pd2": {"Vzz_1e21_V_per_m2": -1.76, "asymmetry": 0.61, "isotope": "105Pd", "quadrupole_coupling_size_MHz": 28.1, "highest_NQR_line_MHz": 7.94}, "Pd3": {"Vzz_1e21_V_per_m2": -3.16, "asymmetry": 0.92, "isotope": "105Pd", "quadrupole_coupling_size_MHz": 50.4, "highest_NQR_line_MHz": 13.5}, "Pd4": {"Vzz_1e21_V_per_m2": -2.98, "asymmetry": 1.0, "isotope": "105Pd", "quadrupole_coupling_size_MHz": 47.5, "highest_NQR_line_MHz": 12.6}, "Al": {"Vzz_1e21_V_per_m2": -0.77, "asymmetry": 0.32, "Vzz_axis": "at 26° to its shortest bond (to Pd)", "isotope": "27Al", "quadrupole_coupling_size_MHz": 2.71, "highest_NQR_line_MHz": 0.798}}}, "structure": {"cell": {"a": 13.709, "b": 3.923, "c": 6.016, "beta": 105.65}, "sites": [["Ni", "4i", 0.2745, 0, 0.3604], ["Pd", "4i", 0.0967, 0, 0.4586], ["Pd", "4i", 0.1796, 0, 0.9218], ["Pd", "4i", 0.3548, 0, 0.7988], ["Pd", "4i", 0.4567, 0, 0.263], ["Al", "2a", 0, 0, 0]], "relaxed_in": "r²SCAN", "starting_structure": "a calculated one from the Alexandria database"}, "ground_state": {"method": "r²SCAN", "program": "our DFT code", "energy_above_hull_meV_per_atom": 39, "magnetic_order": "ferromagnetic"}, "notes_on_the_results": {"notes": ["By Löwdin's projections, Al's p orbital along the axis of Vzz holds 0.73 electrons, and the two across it 0.70 each on average. These counts move charge from anions to cations, so they compare only between sites with like neighbours, and to about 0.03 electron. In our tests an imbalance of under 0.2 electron followed the gradient poorly.", "The gradient at Pd1, Pd2, Pd3 and Pd4 is what is left of large parts that cancel. In our repeats of gradients over 0.3 × 10²¹ V/m² that passed our other checks, our DFT code's and VASP's sizes differed by over a quarter at 3 of 36 sites of Pd and 12 of 55 of Pt.", "At Ni, Pd1, Pd2, Pd3 and Pd4, a coarser mesh of k-points may change the gradient by up to a quarter, or by 0.04 × 10²¹ V/m² where it is small.", "Where the asymmetry is near 1, Vzz's sign and axis say little."]}, "run_times": {"this_property": ["Our DFT code, r²SCAN single point with electric field gradients, 2 runs (11 atoms, spin-polarised): 77 s (600 k-points) and 3.1 min (1,280 k-points) on 16 vCPUs (AMD EPYC).", "Our DFT code, r²SCAN single point (11 atoms, 640 k-points, spin-polarised): 1.9 min on 16 vCPUs (AMD EPYC).", "Together these used 1.7 vCPU-hours."]}}